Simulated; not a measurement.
{"formula": "Bi2Te2O5(TeO3)2", "space_group": "P2_1/c", "property": "point defect", "of": {"defect": "O vacancy", "site": ["O", "4e", 0.0637, 0.6466, 0.3444]}, "method": {"name": "HSE06 supercell at one k-point, with the atoms held where r²SCAN left them after a search in PBEsol, and corrected for its size", "program": "VASP 6.6.1, with our DFT code for the band gap and the permittivities, and pydefect 0.10.1 for the correction", "known_error": "Seven anion vacancies' levels were 0.5 eV from measured ones on average."}, "notes": ["Charges from +2 to −2 were calculated, in a supercell of 136 atoms whose images lie 10.7 Å apart. There, at one mean-value k-point, away from Γ, VASP relaxed twelve defect structures with PBEsol, and then, with r²SCAN, the best at each charge that the defect held. A relaxation stops, often at its first step in the second functional, once it is predicted to gain under 4 meV more in the first or 8 meV in the second, and that gain is counted. One that runs out of steps may have up to 50 meV left. The size correction (after Kumagai and Oba) uses a static permittivity of 25 to 30 by axis. Of three sites it is on the one that is lowest at a charge of +2, by 0.21 and 0.58 eV in PBEsol. Its other charges were started only there, and on another site its levels may differ. Of the eleven sites that O has, only three were calculated.", "Only the nearest neighbours are listed, so longer bonds may be left out.", "In such a compound of Bi, HSE06's gap may be too wide as well as too narrow, and the levels' depths err with it.", "The remaining notes are on the crystal's structure and ground state.", "Without spin–orbit coupling, the gap in r²SCAN of a compound of Pb, Bi or Po can be far wider than the real one, as it is in PbTe and Bi₂Te₃.", "With spin–orbit coupling a gap in r²SCAN is usually too narrow, so it needn't be nearer the real one than the gap without."], "caution": "The crystal's structure or ground state is in some doubt; see the notes after the results.", "values": {"host_band_gap_eV": 4.07, "stable_charges": [2, 0, -2], "transition_levels": [{"charges": "+2/0", "above_valence_band_eV": 2.2, "below_conduction_band_eV": 1.87}, {"charges": "0/-2", "above_valence_band_eV": 2.52, "below_conduction_band_eV": 1.54}]}, "structure": {"cell": {"a": 7.019, "b": 8.015, "c": 19.64, "beta": 105.76}, "sites": [["Bi", "4e", 0.143, 0.1183, 0.0778], ["Bi", "4e", 0.347, 0.6106, 0.915], ["Te", "4e", 0.0351, 0.1643, 0.2542], ["Te", "4e", 0.1827, 0.6431, 0.0722], ["Te", "4e", 0.3395, 0.1197, 0.926], ["Te", "4e", 0.4874, 0.0846, 0.7424], ["O", "4e", 0.0571, 0.6762, 0.9702], ["O", "4e", 0.0637, 0.6466, 0.3444], ["O", "4e", 0.0991, 0.0717, 0.958], ["O", "4e", 0.2062, 0.5226, 0.7666], ["O", "4e", 0.2077, 0.154, 0.7493], ["O", "4e", 0.2439, 0.169, 0.3925], ["O", "4e", 0.321, 0.6544, 0.5836], ["O", "4e", 0.3673, 0.519, 0.0373], ["O", "4e", 0.3856, 0.6033, 0.1885], ["O", "4e", 0.4616, 0.1724, 0.0218], ["O", "4e", 0.4765, 0.224, 0.6649]], "relaxed_in": "r²SCAN", "starting_structure": "a measured one from the Crystallography Open Database"}, "ground_state": {"method": "r²SCAN", "program": "our DFT code", "energy_above_hull_meV_per_atom": 0, "magnetic_order": "none"}, "notes_on_the_results": {"notes": ["VASP then ran HSE06 on five of the defect's structures and on the perfect cell, with the atoms held. Those are the states that were stable in r²SCAN or might become so, and the hybrid hasn't tested any other charge. The valence-band top is the perfect cell's highest level, moved by r²SCAN's step from its k-point to the true top, and the gap of 4.1 eV is HSE06's by our DFT code. These values leave out spin–orbit coupling, which narrows the ground state's gap by 0.27 eV.", "As the Fermi level rises through the gap, the defect's charge goes from +2 to 0, then −2. (+2/0) lies 2.20 eV above the valence-band top and 1.87 eV below the conduction-band bottom. It takes more than one electron at once (negative U), and there the charge +1 lies 0.44 eV higher. (0/−2) lies 2.52 eV above the valence-band top and 1.54 eV below the conduction-band bottom. It takes more than one electron at once (negative U), and there the charge −1 lies 0.56 eV higher.", "Counting from the valence-band top, the study from r²SCAN's energies, in the same gap, has (+2/0) at 2.12 eV; (0/−2) at 2.50 eV.", "At a charge of +2, its nearest Te (at first 1.88 Å away) moves about 0.5 Å outwards. At a charge of 0, its nearest Te (at first 1.88 Å away) moves about 0.3 Å inwards. At a charge of −2, one O atom nearby moves 1.4 Å, and then has 1 Te at 1.94 Å and 1 Bi at 2.28 Å, while 3 other O atoms move 0.9 to 1.4 Å.", "The remaining notes are on the crystal's structure and ground state.", "The ground state's band edges weren't searched for again with spin–orbit coupling, so its gap with that may be too wide."]}, "run_times": {"this_property": ["Our DFT code, r²SCAN single point (68 atoms, 12 k-points): 15 s on 16 vCPUs (AMD EPYC).", "Our DFT code, HSE06 single point with band energies (68 atoms, 4 k-points, bands at 3 k-points): 6.6 min on 32 vCPUs (AMD EPYC).", "Our DFT code, r²SCAN single point with band energies (68 atoms, 24 k-points, bands at 4 k-points): 29 s on 16 vCPUs (AMD EPYC).", "Our DFT code, r²SCAN DFPT Γ-point phonons, permittivity and Born charges with their ground state (68 atoms, 12 k-points, further k-points of its own for the field's response): 11 min on 16 vCPUs (AMD EPYC).", "Our DFT code, r²SCAN DFPT Γ-point phonons with their ground state (68 atoms, 40 k-points): 42 min on 16 vCPUs (AMD EPYC).", "pydefect, finite-size charge corrections, 18 runs: 2 to 4 s each on 4 vCPUs, summing to 51 s.", "Its runs, timed or not, include those on the perfect crystal, and the semilocal search for the defect's structures."]}}